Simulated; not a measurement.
{"material": "amorphous B₄₅N₂₉H₂₆ at 2.031 g/cm³", "nominal_atomic_percent": {"B": 45.0, "H": 26.0, "N": 29.0}, "how_its_cells_were_made": "Learned potentials (NEPs) cooled 6 melts of about 121 atoms (starting temperature 3100 to 3800 K) at 6.9 to 32 K/ps, at the stated density. Of several coolings of each, the amorphous one of lowest energy was annealed by the learned potential PET-MAD. The amorphous ones were 4 from NEP89. VASP, in r²SCAN+rVV10 without spin, then relaxed each glass's atoms at 0 K. Springs hindered gas molecules from forming while it was hot, and where there is Si they also hinder any O from bonding to C or H. The density is an input. So fast a quench leaves far more dangling bonds than a real film has, and the composition may really crystallise or unmix.", "cell": "Number 4 of 4. One cell's values scatter about the glass's.", "atoms_in_the_cell": {"B": 54, "H": 31, "N": 35}, "structure": {"method": "A learned potential's quench, last relaxed in r²SCAN+rVV10 by our DFT code.", "cubic_cell_side_angstrom": 9.668, "positions_angstrom": {"B": [[6.68, 0.3, 3.63], [1.78, 4.99, 7.48], [6.79, 7.55, 5.9], [5.01, 0.94, 7.93], [6.24, 2.67, 0.27], [2.73, 2.48, 8.84], [6.97, 5.88, 0.16], [3.32, 3.43, 0.62], [8.6, 1.97, 7.53], [5.14, 4.56, 3.29], [5.27, 2.7, 7.2], [9.25, 8.29, 6.15], [0.69, 4.44, 1.5], [3.56, 1.8, 7.24], [4.83, 2.77, 1.18], [8.79, 0.71, 2.15], [0.71, 2.52, 5.58], [4.88, 8.1, 7.34], [3.42, 4.41, 8.9], [3.56, 0.88, 8.76], [9.02, 6.38, 2.47], [9.52, 2.34, 0.24], [9.47, 2.34, 2.65], [1.64, 7.54, 5.32], [8.39, 1.01, 5.37], [2.91, 1.14, 5.81], [3.29, 6.37, 3.89], [6.34, 3.51, 8.43], [3.48, 1.74, 0.64], [3.28, 6.88, 9.23], [5.19, 4.2, 0.12], [5.14, 1.15, 0.08], [2.97, 8.99, 8.67], [6.65, 6.58, 3.51], [3.58, 3.49, 7.33], [4.03, 0.49, 4.25], [9.46, 5.66, 9.42], [4.89, 4.37, 8.03], [2.99, 9.0, 3.99], [0.79, 0.3, 4.51], [6.33, 1.82, 8.4], [5.06, 8.24, 3.15], [0.95, 8.02, 3.07], [7.92, 3.83, 8.79], [1.95, 4.87, 5.38], [8.13, 7.28, 8.14], [0.91, 6.55, 7.47], [0.0, 4.43, 3.96], [2.2, 5.63, 9.09], [7.13, 4.56, 4.89], [5.15, 6.58, 1.39], [8.59, 8.0, 4.42], [3.08, 7.63, 1.94], [7.03, 9.45, 7.36]], "H": [[5.24, 5.36, 7.49], [1.0, 4.1, 7.55], [7.4, 5.12, 5.93], [8.46, 0.5, 9.64], [3.1, 4.55, 2.96], [6.29, 7.7, 9.07], [8.29, 1.95, 2.36], [6.11, 2.74, 2.91], [1.55, 2.42, 8.77], [7.83, 6.07, 2.71], [2.65, 3.84, 1.52], [1.3, 0.89, 2.49], [3.92, 1.7, 4.35], [8.98, 6.73, 1.31], [9.06, 3.01, 3.58], [1.91, 8.68, 9.18], [7.17, 3.39, 4.9], [5.13, 6.34, 6.07], [8.57, 4.77, 4.47], [7.17, 2.63, 1.01], [7.25, 8.93, 1.92], [1.22, 7.42, 1.09], [5.66, 2.8, 6.09], [2.87, 1.14, 1.48], [9.04, 7.27, 5.4], [5.56, 0.18, 0.63], [0.36, 0.23, 0.42], [8.22, 4.52, 1.02], [4.55, 2.5, 3.29], [3.58, 5.35, 6.46], [6.49, 1.77, 5.14]], "N": [[5.32, 9.53, 3.66], [1.59, 8.68, 4.27], [3.84, 5.15, 3.33], [0.99, 5.24, 0.3], [9.06, 2.08, 6.18], [7.87, 8.19, 6.95], [0.25, 5.12, 2.71], [7.54, 1.02, 7.87], [1.69, 7.84, 1.89], [2.23, 6.28, 4.83], [7.22, 7.48, 4.57], [0.27, 3.03, 1.42], [7.16, 1.15, 4.71], [0.95, 7.7, 6.55], [5.61, 9.35, 7.4], [3.74, 7.86, 8.19], [2.93, 4.57, 6.43], [7.58, 0.0, 2.54], [8.97, 2.85, 8.67], [0.98, 3.9, 4.95], [9.35, 6.55, 8.29], [9.21, 0.81, 0.61], [7.11, 7.12, 9.13], [9.14, 9.42, 5.12], [5.78, 5.43, 0.78], [5.18, 3.1, 2.72], [3.66, 7.77, 3.38], [0.42, 0.94, 3.02], [9.35, 7.57, 3.28], [8.16, 4.98, 0.11], [5.5, 7.21, 6.4], [5.86, 7.26, 2.46], [6.25, 5.2, 3.92], [3.9, 7.14, 0.92], [1.57, 1.35, 5.32]]}}, "density": {"method": "It's an input.", "g_per_cm3": 2.03}, "pressure": {"method": "The static pressure at that density, in r²SCAN+rVV10 by our DFT code.", "known_error": "It was within 1.5 GPa of VASP's in 19 films. It depends on the quench, and isn't a prediction of a deposited film's stress.", "gpa": 1.4}, "thermal_conductivity": {"method": "Calculated by the harmonic theory of Allen and Feldman, in r²SCAN+rVV10 without spin, by our plane-wave PAW DFT code. That relaxed the cell's atoms again at its volume, to 0.003 eV/Å, and found its force constants by perturbation theory, at 500 eV and the k-point (¼, ¼, ¼). They were interpolated to 4×4×4 wavevectors, with the long-ranged forces of the Born charges. A mode's diffusivity sums its couplings to the others by the heat flux, and we gave that sum's delta function a Gaussian's standard deviation of 2.3 meV, which is four spacings of the lower half of the modes. The modes have Bose–Einstein statistics, and the structure is frozen at every temperature. Anharmonicity, the long free paths of sound waves, any electrons' heat and a film's interfaces are left out.", "known_error": "It failed its check, and can read far too low. For 17 films of silicon nitride, silicon and carbon at room temperature, it gave a median 0.7 of the measured value, and 0.4 to 1.0 for eight in ten. It told them apart no better than one constant does. Hydrogenated silicon came out at a third of the measured value, and a bulk diamond-like carbon at under a tenth. Three carbon films read 0.8 to 1.5 at room temperature, and 0.4 to 0.9 at 100 K.", "cautions": ["Some of these results are doubtful; see the notes after them."], "at_300_k_w_per_m_k": 1.17, "along_x_y_and_z_at_300_k_w_per_m_k": [1.27, 1.16, 1.08], "by_temperature_w_per_m_k": {"100 K": 0.373, "150 K": 0.617, "200 K": 0.835, "250 K": 1.02, "300 K": 1.17, "400 K": 1.39, "500 K": 1.54, "600 K": 1.63}, "notes_on_the_results": {"cautions": ["In this cell, halving or doubling the Gaussian changes the value at 100 K by 15%."]}}, "dielectric_response": {"method": "Perturbation theory in r²SCAN+rVV10 by our DFT code, on a shifted 2×2×2 mesh, with the ions' part from the harmonic modes at Γ. One soft mode can dominate that part in a cell.", "known_error": "These weren't checked against measurements, and defect levels in a quenched cell's gap can inflate them. In 16 cells the electronic constant was a median 7% above that of a method in VASP, and the static one 11%.", "electronic_dielectric_constant": 5.13, "static_dielectric_constant": 11.9, "mean_born_charges_e": {"B": 1.34, "H": -0.04, "N": -2.03}}, "notes_on_the_results": {"remarks": ["2 of the 6 melts ended with crystallites or stacked layers, and are left out."]}, "run_times": ["r²SCAN+rVV10 relaxation, perturbation theory with a field and Allen–Feldman sums in our DFT code (120 atoms): 521 s on 16 vCPUs (AMD EPYC)."]}